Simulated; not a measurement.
{"formula": "Li2SiF6", "space_group": "P321", "property": "shifts of the vibrations at Γ with pressure", "method": {"name": "harmonic modes at Γ, from force constants by perturbation theory in r²SCAN, in cells with 2% less and more volume, with the shape and atoms relaxed", "program": "The DFT code, with our own scripts for the modes and their slopes", "known_error": "In our tests on 14 insulators without moments, half of 62 measured slopes, all under 10 cm⁻¹ per GPa, were met within 0.4, and nine in ten within 1.1."}, "notes": ["A Grüneisen parameter is −d ln ν/d ln V, and a slope is that times the frequency over the bulk modulus, both at zero pressure and 0 K.", "In our tests, two codes' Grüneisen parameters differed by up to 0.15 for lines above 170 cm⁻¹, and mostly by up to 0.4 for those from 90 to 150, and none under 90 was compared. For a line near 90 cm⁻¹ that pressure softens fast, they were −5.9 and −4.4.", "Polar modes are taken at their transverse frequencies.", "The remaining notes are on the crystal's structure and ground state.", "The gap of a halide in r²SCAN is typically 25 to 35% too narrow, by our tests."], "values": {"highest_mode_slope_cm-1_per_GPa": 5.3, "highest_mode_gruneisen_parameter": 0.35, "least_gruneisen_parameter_of_modes_from_50_cm-1": 0.13, "modes": [{"frequency_cm-1": 95, "symmetry": "A2", "allowed_in": "infrared", "gruneisen_parameter": 1.6, "slope_cm-1_per_GPa": 2.9, "kinetic_energy_and_motion": "F 77%, Si 21%; shifts SiF₆ groups"}, {"frequency_cm-1": 101, "symmetry": "A1", "allowed_in": "Raman", "gruneisen_parameter": 1.5, "slope_cm-1_per_GPa": 3.0, "kinetic_energy_and_motion": "F 82%, Si 18%; shifts SiF₆ groups"}, {"frequency_cm-1": 112, "symmetry": "E", "allowed_in": "Raman and infrared", "gruneisen_parameter": 2.4, "slope_cm-1_per_GPa": 5.2, "kinetic_energy_and_motion": "F 97%; turns SiF₆ groups"}, {"frequency_cm-1": 121, "symmetry": "A2", "allowed_in": "infrared", "gruneisen_parameter": 2.9, "slope_cm-1_per_GPa": 6.8, "kinetic_energy_and_motion": "F 91%; turns SiF₆ groups"}, {"frequency_cm-1": 133, "symmetry": "A1", "allowed_in": "Raman", "gruneisen_parameter": 2.9, "slope_cm-1_per_GPa": 7.4, "kinetic_energy_and_motion": "F 94%; turns SiF₆ groups"}, {"frequency_cm-1": 138, "symmetry": "E", "allowed_in": "Raman and infrared", "gruneisen_parameter": 1.3, "slope_cm-1_per_GPa": 3.5, "kinetic_energy_and_motion": "F 89%; turns SiF₆ groups"}, {"frequency_cm-1": 147, "symmetry": "E", "allowed_in": "Raman and infrared", "gruneisen_parameter": 2.1, "slope_cm-1_per_GPa": 5.8, "kinetic_energy_and_motion": "F 82%, Si 16%; shifts SiF₆ groups"}, {"frequency_cm-1": 152, "symmetry": "E", "allowed_in": "Raman and infrared", "gruneisen_parameter": 1.8, "slope_cm-1_per_GPa": 5.3, "kinetic_energy_and_motion": "F 77%, Si 20%; shifts SiF₆ groups"}, {"frequency_cm-1": 159, "symmetry": "E", "allowed_in": "Raman and infrared", "gruneisen_parameter": 2.0, "slope_cm-1_per_GPa": 6.0, "kinetic_energy_and_motion": "F 99%; turns SiF₆ groups"}, {"frequency_cm-1": 174, "symmetry": "A2", "allowed_in": "infrared", "gruneisen_parameter": 1.12, "slope_cm-1_per_GPa": 3.7, "kinetic_energy_and_motion": "F 94%; turns SiF₆ groups"}, {"frequency_cm-1": 226, "symmetry": "E", "allowed_in": "Raman and infrared", "gruneisen_parameter": 5.41, "slope_cm-1_per_GPa": 23.3, "kinetic_energy_and_motion": "Li 92%"}, {"frequency_cm-1": 246, "symmetry": "A2", "allowed_in": "infrared", "gruneisen_parameter": 3.72, "slope_cm-1_per_GPa": 17.4, "kinetic_energy_and_motion": "Li 82%, F 18%"}, {"frequency_cm-1": 272, "symmetry": "A1", "allowed_in": "Raman", "gruneisen_parameter": 1.02, "slope_cm-1_per_GPa": 5.3, "kinetic_energy_and_motion": "F 59%, Li 40%; bends SiF₆ groups"}, {"frequency_cm-1": 277, "symmetry": "E", "allowed_in": "Raman and infrared", "gruneisen_parameter": 0.68, "slope_cm-1_per_GPa": 3.6, "kinetic_energy_and_motion": "F 83%, Li 16%; bends SiF₆ groups"}, {"frequency_cm-1": 278, "symmetry": "A2", "allowed_in": "infrared", "gruneisen_parameter": 1.48, "slope_cm-1_per_GPa": 7.8, "kinetic_energy_and_motion": "F 62%, Li 38%; bends SiF₆ groups"}, {"frequency_cm-1": 282, "symmetry": "E", "allowed_in": "Raman and infrared", "gruneisen_parameter": 1.4, "slope_cm-1_per_GPa": 7.5, "kinetic_energy_and_motion": "F 74%, Li 25%; bends SiF₆ groups"}, {"frequency_cm-1": 294, "symmetry": "E", "allowed_in": "Raman and infrared", "gruneisen_parameter": 0.96, "slope_cm-1_per_GPa": 5.4, "kinetic_energy_and_motion": "F 83%, Li 17%; bends SiF₆ groups"}, {"frequency_cm-1": 304, "symmetry": "E", "allowed_in": "Raman and infrared", "gruneisen_parameter": 1.64, "slope_cm-1_per_GPa": 9.5, "kinetic_energy_and_motion": "Li 59%, F 38%"}, {"frequency_cm-1": 311, "symmetry": "E", "allowed_in": "Raman and infrared", "gruneisen_parameter": 2.11, "slope_cm-1_per_GPa": 12.5, "kinetic_energy_and_motion": "Li 84%, F 16%"}, {"frequency_cm-1": 314, "symmetry": "A1", "allowed_in": "Raman", "gruneisen_parameter": 1.79, "slope_cm-1_per_GPa": 10.7, "kinetic_energy_and_motion": "F 59%, Li 41%; bends SiF₆ groups"}, {"frequency_cm-1": 318, "symmetry": "E", "allowed_in": "Raman and infrared", "gruneisen_parameter": 1.95, "slope_cm-1_per_GPa": 11.8, "kinetic_energy_and_motion": "Li 79%, F 20%"}, {"frequency_cm-1": 323, "symmetry": "A1", "allowed_in": "Raman", "gruneisen_parameter": 1.27, "slope_cm-1_per_GPa": 7.8, "kinetic_energy_and_motion": "F 81%, Li 19%; bends SiF₆ groups"}, {"frequency_cm-1": 325, "symmetry": "A2", "allowed_in": "infrared", "gruneisen_parameter": 1.61, "slope_cm-1_per_GPa": 9.9, "kinetic_energy_and_motion": "Li 70%, F 24%"}, {"frequency_cm-1": 328, "symmetry": "A2", "allowed_in": "infrared", "gruneisen_parameter": 2.0, "slope_cm-1_per_GPa": 12.5, "kinetic_energy_and_motion": "Li 64%, F 36%"}, {"frequency_cm-1": 335, "symmetry": "E", "allowed_in": "Raman and infrared", "gruneisen_parameter": 1.92, "slope_cm-1_per_GPa": 12.2, "kinetic_energy_and_motion": "Li 71%, F 27%"}, {"frequency_cm-1": 371, "symmetry": "E", "allowed_in": "Raman and infrared", "gruneisen_parameter": 1.83, "slope_cm-1_per_GPa": 12.9, "kinetic_energy_and_motion": "Li 76%, F 23%"}, {"frequency_cm-1": 399, "symmetry": "A2", "allowed_in": "infrared", "gruneisen_parameter": 0.61, "slope_cm-1_per_GPa": 4.6, "kinetic_energy_and_motion": "F 78%, Li 21%; bends SiF₆ groups"}, {"frequency_cm-1": 407, "symmetry": "E", "allowed_in": "Raman and infrared", "gruneisen_parameter": 0.31, "slope_cm-1_per_GPa": 2.4, "kinetic_energy_and_motion": "F 96%; bends SiF₆ groups"}, {"frequency_cm-1": 408, "symmetry": "E", "allowed_in": "Raman and infrared", "gruneisen_parameter": 0.4, "slope_cm-1_per_GPa": 3.1, "kinetic_energy_and_motion": "F 96%; bends SiF₆ groups"}, {"frequency_cm-1": 415, "symmetry": "A1", "allowed_in": "Raman", "gruneisen_parameter": 0.6, "slope_cm-1_per_GPa": 4.7, "kinetic_energy_and_motion": "F 100%; bends SiF₆ groups"}, {"frequency_cm-1": 416, "symmetry": "E", "allowed_in": "Raman and infrared", "gruneisen_parameter": 0.64, "slope_cm-1_per_GPa": 5.0, "kinetic_energy_and_motion": "F 87%; bends SiF₆ groups"}, {"frequency_cm-1": 418, "symmetry": "A1", "allowed_in": "Raman", "gruneisen_parameter": 0.72, "slope_cm-1_per_GPa": 5.7, "kinetic_energy_and_motion": "F 74%, Li 26%; bends SiF₆ groups"}, {"frequency_cm-1": 447, "symmetry": "A1", "allowed_in": "Raman", "gruneisen_parameter": 1.17, "slope_cm-1_per_GPa": 9.9, "kinetic_energy_and_motion": "Li 57%, F 43%"}, {"frequency_cm-1": 456, "symmetry": "A2", "allowed_in": "infrared", "gruneisen_parameter": 0.13, "slope_cm-1_per_GPa": 1.1, "kinetic_energy_and_motion": "F 66%, Si 24%; bends SiF₆ groups"}, {"frequency_cm-1": 460, "symmetry": "A1", "allowed_in": "Raman", "gruneisen_parameter": 0.14, "slope_cm-1_per_GPa": 1.2, "kinetic_energy_and_motion": "F 70%, Si 23%; bends SiF₆ groups"}, {"frequency_cm-1": 466, "symmetry": "A2", "allowed_in": "infrared", "gruneisen_parameter": 1.18, "slope_cm-1_per_GPa": 10.5, "kinetic_energy_and_motion": "Li 65%, F 33%"}, {"frequency_cm-1": 478, "symmetry": "A2", "allowed_in": "infrared", "gruneisen_parameter": 0.47, "slope_cm-1_per_GPa": 4.3, "kinetic_energy_and_motion": "F 73%, Li 17%; bends SiF₆ groups"}, {"frequency_cm-1": 483, "symmetry": "E", "allowed_in": "Raman and infrared", "gruneisen_parameter": 0.42, "slope_cm-1_per_GPa": 3.9, "kinetic_energy_and_motion": "F 87%; stretches Si–F antisymmetrically"}, {"frequency_cm-1": 490, "symmetry": "E", "allowed_in": "Raman and infrared", "gruneisen_parameter": 0.48, "slope_cm-1_per_GPa": 4.5, "kinetic_energy_and_motion": "F 90%; stretches Si–F antisymmetrically"}, {"frequency_cm-1": 495, "symmetry": "E", "allowed_in": "Raman and infrared", "gruneisen_parameter": 0.45, "slope_cm-1_per_GPa": 4.3, "kinetic_energy_and_motion": "F 94%; stretches Si–F antisymmetrically"}, {"frequency_cm-1": 501, "symmetry": "E", "allowed_in": "Raman and infrared", "gruneisen_parameter": 0.41, "slope_cm-1_per_GPa": 3.9, "kinetic_energy_and_motion": "F 79%, Si 16%; bends SiF₆ groups"}, {"frequency_cm-1": 525, "symmetry": "E", "allowed_in": "Raman and infrared", "gruneisen_parameter": 0.51, "slope_cm-1_per_GPa": 5.1, "kinetic_energy_and_motion": "F 91%"}, {"frequency_cm-1": 537, "symmetry": "E", "allowed_in": "Raman and infrared", "gruneisen_parameter": 0.7, "slope_cm-1_per_GPa": 7.1, "kinetic_energy_and_motion": "F 83%; bends SiF₆ groups"}, {"frequency_cm-1": 662, "symmetry": "A1", "allowed_in": "Raman", "gruneisen_parameter": 0.34, "slope_cm-1_per_GPa": 4.3, "kinetic_energy_and_motion": "F 99%; stretches Si–F symmetrically"}, {"frequency_cm-1": 664, "symmetry": "A2", "allowed_in": "infrared", "gruneisen_parameter": 0.37, "slope_cm-1_per_GPa": 4.7, "kinetic_energy_and_motion": "F 94%; stretches Si–F symmetrically"}, {"frequency_cm-1": 677, "symmetry": "A1", "allowed_in": "Raman", "gruneisen_parameter": 0.42, "slope_cm-1_per_GPa": 5.4, "kinetic_energy_and_motion": "F 92%; stretches Si–F"}, {"frequency_cm-1": 701, "symmetry": "A1", "allowed_in": "Raman", "gruneisen_parameter": 0.34, "slope_cm-1_per_GPa": 4.5, "kinetic_energy_and_motion": "Si 50%, F 47%; stretches Si–F antisymmetrically"}, {"frequency_cm-1": 708, "symmetry": "A2", "allowed_in": "infrared", "gruneisen_parameter": 0.32, "slope_cm-1_per_GPa": 4.3, "kinetic_energy_and_motion": "Si 53%, F 44%; stretches Si–F antisymmetrically"}, {"frequency_cm-1": 717, "symmetry": "E", "allowed_in": "Raman and infrared", "gruneisen_parameter": 0.35, "slope_cm-1_per_GPa": 4.8, "kinetic_energy_and_motion": "Si 59%, F 40%; stretches Si–F antisymmetrically"}, {"frequency_cm-1": 738, "symmetry": "A2", "allowed_in": "infrared", "gruneisen_parameter": 0.25, "slope_cm-1_per_GPa": 3.6, "kinetic_energy_and_motion": "Si 59%, F 36%; stretches Si–F antisymmetrically"}, {"frequency_cm-1": 796, "symmetry": "E", "allowed_in": "Raman and infrared", "gruneisen_parameter": 0.34, "slope_cm-1_per_GPa": 5.1, "kinetic_energy_and_motion": "Si 62%, F 33%; stretches Si–F antisymmetrically"}, {"frequency_cm-1": 802, "symmetry": "E", "allowed_in": "Raman and infrared", "gruneisen_parameter": 0.35, "slope_cm-1_per_GPa": 5.3, "kinetic_energy_and_motion": "Si 62%, F 33%; stretches Si–F antisymmetrically"}], "bulk_modulus_GPa": 53, "percent_change_of_axes_for_1_percent_of_volume": {"a": 0.27, "c": 0.45}}, "structure": {"cell": {"a": 8.164, "c": 4.505}, "sites": [["Li", "3e", 0.3681, 0, 0], ["Li", "3f", 0.7028, 0, 0.5], ["Si", "1a", 0, 0, 0], ["Si", "2d", "1/3", "2/3", 0.5114], ["F", "6g", 0.0943, 0.197, 0.7869], ["F", "6g", 0.1372, 0.5823, 0.7261], ["F", "6g", 0.2261, 0.4697, 0.2972]], "relaxed_in": "r²SCAN", "starting_structure": "a calculated one from the Materials Project"}, "ground_state": {"method": "r²SCAN", "program": "dft", "energy_above_hull_meV_per_atom": 0, "magnetic_order": "none"}, "notes_on_the_results": {"notes": ["A separate calculation of its harmonic spectrum, by frozen waves, found no imaginary mode at its own wavevectors."]}, "run_times": {"this_property": ["r²SCAN relaxation in a fixed cell, 5 runs (27 atoms, 180 k-points): from 10 s (2 steps) to 20 s (4 steps) on 16 vCPUs (AMD EPYC), summing to 75 s.", "r²SCAN DFPT Γ-point phonons with their ground state, 3 runs (27 atoms, 36 k-points): 32 to 90 s each on 16 vCPUs, summing to 3.5 min.", "Together these used 76 vCPU-minutes."]}}